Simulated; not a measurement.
{"material": "amorphous La₀.₈Ba₀.₂O₁.₄ on SiGe", "family": "amorphous insulators on silicon, germanium and other cubic channels", "design": {"channel": "SiGe", "host": "La", "guest": "Ba", "share": 0.2, "nitrogen": 0}, "what": "one cell of amorphous La₀.₈Ba₀.₂O₁.₄", "formula": "Ba8La32O56", "method": "Quenched from the melt with the learned potential PET-MAD, which also gave the vibrations, and relaxed with its cell in r²SCAN (our DFT code). The gap with vibrations is from one snapshot, so its difference from the gap at rest is noisy. A gap is at Γ. It passes over one filled level for every 20 anions, and up to as many empty ones that are spread over fewer than ten atoms. The optical permittivity is from r²SCAN in VASP.", "check_against_measurements": {"summary": "This method failed its check, against internal photoemission from one group on 12 channels and photoemission from seven groups on silicon. Between channels, a change in the insulator's conduction edge over the channel's valence edge was 0.68 eV off (root mean square), where 0.5 was allowed and predicting no change gives 0.70. A change of insulator was 0.69 eV off for electrons, against 0.64, and 0.87 for holes, against 0.92. Without silica, both were about twice as far off as predicting no change. Against internal photoemission, the conduction edges of insulators other than silica lay 0.5 eV too low on silicon, on average, and 0.5 eV too high on germanium. Barriers for holes were 0.7 eV too high on average, and Al₂O₃'s and HfO₂'s on silicon 0.9 to 2.3 eV too high. Nine of the alloy channels weren't compared, SiGe among them. The channel's gap, which the barrier for electrons subtracts, is unchecked, as are the density, the permittivity and the bonds.", "properties": {}}, "caveats": ["By our own rule, a cell is partly crystallised if its cations' strongest Bragg peak is over half a perfect crystal's. Glassy ones have 0.15 to 0.4 of it, and some lie between.", "The hybrid's gaps of these glasses can miss those of real films by about 2 eV either way. Silica's is 9.9 eV against a measured 8.9 (Afanas'ev and Stesmans, 2000)."], "quench_ps": 13.8, "partly_crystallised": false, "density_g_cm3": 5.576, "optical_permittivity_zz": 3.915, "gap_ev": {"r2scan": 3.339, "hse06": 4.302, "dielectric_dependent_pbe0": 5.081, "dielectric_dependent_pbe0_with_vibrations": 4.91}, "cations": {"Ba": {"anions_around": 5.625, "median_bond_angstrom": 2.723}, "La": {"anions_around": 5.781, "median_bond_angstrom": 2.431}}, "largest_force_left_ev_angstrom": 0.066, "structure_from_learned_potential": {"lattice_angstrom": [[12.383, 0.0, 0.0], [0.0, 12.383, 0.0], [0.0, 0.0, 12.383]], "sites_fractional": [["O", 0.5327, 0.219, 0.1932], ["La", 0.2019, 0.4437, 0.9904], ["O", 0.9413, 0.074, 0.1891], ["La", 0.0736, 0.9423, 0.1908], ["La", 0.051, 0.8941, 0.5393], ["O", 0.3758, 0.2441, 0.7251], ["O", 0.9076, 0.0146, 0.5902], ["La", 0.495, 0.5284, 0.4767], ["O", 0.3172, 0.6009, 0.4149], ["O", 0.7845, 0.7259, 0.3524], ["O", 0.5104, 0.8805, 0.3658], ["O", 0.4247, 0.62, 0.7033], ["O", 0.591, 0.6999, 0.4919], ["La", 0.5891, 0.7239, 0.2945], ["Ba", 0.403, 0.2215, 0.4952], ["La", 0.7685, 0.1215, 0.5203], ["O", 0.483, 0.9159, 0.0682], ["La", 0.5797, 0.2433, 0.0041], ["La", 0.2037, 0.3749, 0.6943], ["La", 0.3067, 0.9446, 0.0814], ["O", 0.423, 0.3877, 0.3518], ["O", 0.6193, 0.5273, 0.3234], ["La", 0.8319, 0.9098, 0.7371], ["La", 0.3014, 0.171, 0.9025], ["La", 0.4521, 0.4257, 0.7497], ["O", 0.2976, 0.4902, 0.8407], ["O", 0.6786, 0.0198, 0.6546], ["O", 0.4576, 0.6259, 0.1879], ["O", 0.7732, 0.542, 0.7749], ["O", 0.8528, 0.6127, 0.0841], ["O", 0.6139, 0.3114, 0.8106], ["O", 0.2243, 0.4462, 0.2057], ["La", 0.0973, 0.8956, 0.8553], ["Ba", 0.8161, 0.5263, 0.2664], ["O", 0.8702, 0.2667, 0.5919], ["La", 0.612, 0.6585, 0.7528], ["O", 0.5988, 0.7277, 0.9221], ["O", 0.9561, 0.7629, 0.8851], ["La", 0.2639, 0.6514, 0.6013], ["La", 0.335, 0.9242, 0.3856], ["O", 0.6236, 0.2423, 0.5699], ["O", 0.0347, 0.5157, 0.9447], ["O", 0.8826, 0.2457, 0.0376], ["O", 0.4219, 0.0169, 0.5547], ["La", 0.8313, 0.9004, 0.2904], ["La", 0.977, 0.3798, 0.4895], ["O", 0.5884, 0.4916, 0.634], ["O", 0.7213, 0.0514, 0.3471], ["La", 0.7347, 0.3902, 0.6625], ["La", 0.3419, 0.2217, 0.1988], ["La", 0.0286, 0.6833, 0.0367], ["O", 0.6801, 0.0958, 0.0701], ["O", 0.6828, 0.8466, 0.1806], ["La", 0.5701, 0.0153, 0.2118], ["O", 0.4976, 0.1097, 0.8923], ["Ba", 0.3499, 0.6922, 0.8921], ["La", 0.7623, 0.7669, 0.0249], ["O", 0.1617, 0.2844, 0.8575], ["Ba", 0.0164, 0.1596, 0.7107], ["O", 0.2464, 0.8345, 0.5306], ["La", 0.2827, 0.6448, 0.2224], ["Ba", 0.0461, 0.2517, 0.1673], ["O", 0.9527, 0.0213, 0.8521], ["O", 0.8401, 0.5019, 0.5286], ["La", 0.2407, 0.4162, 0.393], ["Ba", 0.9786, 0.6085, 0.7464], ["La", 0.3105, 0.9325, 0.6914], ["Ba", 0.7657, 0.2321, 0.2267], ["La", 0.7882, 0.6782, 0.5285], ["La", 0.8562, 0.0622, 0.0112], ["O", 0.1204, 0.2866, 0.5626], ["O", 0.935, 0.7735, 0.6174], ["O", 0.2198, 0.6253, 0.0446], ["O", 0.1203, 0.5234, 0.599], ["La", 0.5501, 0.1534, 0.7174], ["O", 0.6746, 0.3935, 0.1078], ["O", 0.3878, 0.302, 0.0175], ["La", 0.5681, 0.8824, 0.5653], ["O", 0.2424, 0.2383, 0.3514], ["O", 0.7464, 0.9222, 0.9093], ["O", 0.2861, 0.9738, 0.8841], ["O", 0.0119, 0.8954, 0.3573], ["Ba", 0.83, 0.4389, 0.9644], ["O", 0.7078, 0.7881, 0.6647], ["O", 0.2093, 0.7634, 0.7543], ["O", 0.381, 0.0409, 0.2437], ["O", 0.2174, 0.1175, 0.0871], ["La", 0.5594, 0.9246, 0.9035], ["O", 0.1357, 0.8552, 0.0329], ["O", 0.9177, 0.8519, 0.125], ["La", 0.5182, 0.4421, 0.1957], ["O", 0.9297, 0.3497, 0.3128], ["O", 0.3548, 0.424, 0.5785], ["O", 0.1339, 0.9931, 0.6837], ["O", 0.25, 0.8374, 0.2407], ["O", 0.4863, 0.8593, 0.7351]]}, "structure_after_r2scan": {"lattice_angstrom": [[12.586, 0.056, -0.437], [0.056, 12.394, -0.4], [-0.437, -0.4, 12.322]], "sites_fractional": [["O", 0.5523, 0.2195, 0.185], ["La", 0.2103, 0.4528, 0.9828], ["O", 0.9592, 0.1027, 0.1729], ["La", 0.0644, 0.9513, 0.2008], ["La", 0.0466, 0.8776, 0.543], ["O", 0.3784, 0.2512, 0.7196], ["O", 0.9003, 0.9956, 0.5835], ["La", 0.493, 0.5292, 0.4698], ["O", 0.3183, 0.6066, 0.4148], ["O", 0.7807, 0.7234, 0.3613], ["O", 0.5137, 0.887, 0.3722], ["O", 0.4281, 0.622, 0.7043], ["O", 0.5792, 0.6998, 0.4883], ["La", 0.5849, 0.7249, 0.2958], ["Ba", 0.4125, 0.2275, 0.4825], ["La", 0.7606, 0.1093, 0.5257], ["O", 0.4689, 0.917, 0.0727], ["La", 0.6178, 0.2328, 0.0036], ["La", 0.2139, 0.3635, 0.6843], ["La", 0.2975, 0.9579, 0.0881], ["O", 0.4208, 0.3888, 0.3361], ["O", 0.6268, 0.5288, 0.3303], ["La", 0.8341, 0.8972, 0.7331], ["La", 0.3123, 0.1815, 0.9073], ["La", 0.4581, 0.4283, 0.7462], ["O", 0.3024, 0.4931, 0.8337], ["O", 0.6787, 0.0131, 0.6567], ["O", 0.4534, 0.6201, 0.1918], ["O", 0.7697, 0.5396, 0.7919], ["O", 0.862, 0.6171, 0.0838], ["O", 0.6124, 0.3161, 0.8095], ["O", 0.198, 0.4775, 0.204], ["La", 0.1012, 0.8934, 0.8545], ["Ba", 0.8185, 0.5274, 0.2567], ["O", 0.8607, 0.2583, 0.591], ["La", 0.6145, 0.6579, 0.7581], ["O", 0.5872, 0.7211, 0.9301], ["O", 0.9703, 0.7558, 0.8738], ["La", 0.2674, 0.6507, 0.6043], ["La", 0.3409, 0.9346, 0.3935], ["O", 0.6157, 0.2332, 0.5705], ["O", 0.0342, 0.5137, 0.9378], ["O", 0.8057, 0.2257, 0.0035], ["O", 0.4217, 0.0264, 0.5694], ["La", 0.8285, 0.8882, 0.3018], ["La", 0.9747, 0.3695, 0.4965], ["O", 0.5924, 0.4917, 0.6292], ["O", 0.7344, 0.0533, 0.3385], ["La", 0.7313, 0.382, 0.6671], ["La", 0.36, 0.2349, 0.2008], ["La", 0.0306, 0.6854, 0.0296], ["O", 0.668, 0.0574, 0.059], ["O", 0.6777, 0.8373, 0.1846], ["La", 0.5712, 0.0175, 0.2159], ["O", 0.4997, 0.1132, 0.8889], ["Ba", 0.3604, 0.6983, 0.8996], ["La", 0.7546, 0.7604, 0.0297], ["O", 0.1701, 0.2886, 0.8494], ["Ba", 0.0112, 0.1543, 0.7193], ["O", 0.2541, 0.8367, 0.5326], ["La", 0.2815, 0.6541, 0.2222], ["Ba", 0.074, 0.27, 0.1724], ["O", 0.9501, 0.0139, 0.8543], ["O", 0.8495, 0.4927, 0.5601], ["La", 0.2328, 0.4347, 0.3878], ["Ba", 0.9771, 0.5932, 0.7387], ["La", 0.3096, 0.9376, 0.697], ["Ba", 0.7883, 0.2247, 0.2292], ["La", 0.7744, 0.6593, 0.5284], ["La", 0.8516, 0.0427, 0.0078], ["O", 0.1003, 0.2643, 0.5796], ["O", 0.9295, 0.7587, 0.6135], ["O", 0.2229, 0.639, 0.0374], ["O", 0.128, 0.5039, 0.5683], ["La", 0.5439, 0.1478, 0.7143], ["O", 0.6884, 0.4073, 0.1165], ["O", 0.3778, 0.325, 0.0315], ["La", 0.5608, 0.8756, 0.5769], ["O", 0.2237, 0.2593, 0.3259], ["O", 0.7482, 0.8974, 0.9032], ["O", 0.282, 0.9778, 0.8917], ["O", 0.011, 0.8963, 0.3594], ["Ba", 0.8298, 0.4391, 0.9622], ["O", 0.7056, 0.7753, 0.6647], ["O", 0.2164, 0.7656, 0.7504], ["O", 0.3879, 0.0593, 0.2644], ["O", 0.2377, 0.1389, 0.0787], ["La", 0.5613, 0.9312, 0.9209], ["O", 0.1244, 0.8714, 0.0388], ["O", 0.905, 0.8678, 0.1297], ["La", 0.5282, 0.4411, 0.1891], ["O", 0.9369, 0.3575, 0.3084], ["O", 0.3579, 0.4198, 0.5669], ["O", 0.1278, 0.9867, 0.6856], ["O", 0.2481, 0.8514, 0.2442], ["O", 0.4851, 0.8653, 0.7431]]}, "run_times": ["r²SCAN and HSE06 on the channel's crystal in our DFT code (8 atoms): 40 s on 16 vCPUs (AMD EPYC).", "melt, quench and vibrations of the glass with PET-MAD, 6 runs (96 atoms): 1,049 to 1,125 s each on 4 vCPUs (Intel Xeon).", "r²SCAN relaxation of the glass in our DFT code, 6 runs (96 atoms): 147 to 1,349 s each on 16 vCPUs (AMD EPYC, Intel Xeon).", "levels of the glass in our DFT code, once with HSE06 and twice with dielectric-dependent PBE0, 6 runs (96 atoms): 417 to 1,288 s each on 16 vCPUs (AMD EPYC, Intel Xeon).", "melt and quench of the insulator on the channel with PET-MAD, 10 runs (212 atoms): 478 to 1,056 s each on 16 vCPUs (AMD EPYC, Intel Xeon).", "r²SCAN relaxation of the stack in our DFT code, 10 runs (212 atoms): 218 to 585 s each on 16 vCPUs (AMD EPYC, Intel Xeon)."]}